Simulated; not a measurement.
{"material": "amorphous TeO₂", "defect": "V in place of Te", "method": "These results are calculated by density functional theory, in the hybrid HSE06 unless a key names another functional. The film is modelled by 6 periodic cells, with no surface, which were chosen from 8 for a low energy and a wide gap. First the learned potential PET-MAD-S 1.6 quenched them from the melt at about 50 K/ps, with springs to keep hot anions from pairing. r²SCAN then aged each by keeping whichever of over 100 local disturbances lowered it, and r²SCAN+rVV10 relaxed it to zero stress. Plain r²SCAN then relaxed its atoms once more. Each site is a random Te atom of a cell. The film only relaxes about the defect, and isn't melted or annealed with it, so an impurity that was there during growth may be bonded otherwise. Our plane-wave PAW DFT code relaxed each charge at fixed volume and spin, first in r²SCAN (500 eV) from distorted starts and from the neighbouring charges' structures, and then in HSE06 (450 eV) from the best of those, at Γ. Spin–orbit coupling and zero-point motion are left out. Charged cells have Kumagai and Oba's correction, and vertical levels that of Gake et al., both in our own code, with the film's dielectric constants from perturbation theory in r²SCAN, at Γ in one to three of its cells.", "known_error": "In our tests, mostly on vacancies, H and main-group guests in oxides and nitrides, a site's thermodynamic level in HSE06 moved by 0.05 eV in VASP at the same structures (root mean square), by 0.2 in a cell four times as large, and by 0.2 with 60% more starts, which moved a mean of six sites by 0.1. Most hardly moved, and a few by 1 eV or more. Those starts moved HSE06's vertical levels by 0.4 eV, and formation energies in both HSE06 and r²SCAN by 0.2, apart from two sites in Si₃N₄. Where we compared them, HSE06's gaps of such cells lay from about 1.5 eV under measured ones (SiO₂ and AlN) to about 1 over (Nb₂O₅), so whether a level near an edge is in a real film's gap isn't settled.", "check_against_measurements": "In HSE06, eleven vertical levels in amorphous oxides were 0.9 eV from measured absorption, photoemission and detrapping energies (root mean square), which misses our bar of 0.6, though an absorption also has the attraction that these leave out. The error in a change was 1.2 eV, against 2.1 for predicting none. HSE06's thermodynamic levels in two silicate glasses failed against redox potentials in melts: under 80% of pairs were in order, and changes were worse than predicting none. A melt compensates each charge and these cells don't, and the errors follow the defect's charge, by about 1 eV for each unit.", "definitions": "A level is the Fermi level at which two relaxed charges are equal in energy, whatever barrier lies between them. A vertical level keeps the atoms of its first charge, and has no attraction between electron and hole. Each method's edges are its own highest filled and lowest empty levels of the same cell with nothing added. They can be tail states, and they and the film's own traps can lie on the miscoordinated atoms that a fast quench leaves. U is the level at which a charge gains an electron less that at which it loses one. It is given only at sites where every carrier is on or beside the defect, and the spin on the V changes in both steps with no bond between anions made or broken, so its mean needn't be the difference of the mean levels. A carrier counts as spread if under about half of it lies in a sphere of 15 atoms' volume. So small a cell can't hold a shallow, hydrogen-like state. A state with no unpaired electron is spin-restricted. Each method has its own state of each charge, which is the lowest that it found, except that one with a spread carrier has to be 0.7 eV lower to count, and one with a carrier trapped elsewhere 0.5 eV. Charges that weren't tried can be lower, as the film itself can trap further carriers. A bond is any contact within 0.45 Å of the covalent radii's sum that no third atom bridges at over 80°. Formation energies have the Fermi level at the method's own valence edge, and exchange atoms with bcc V and trigonal Te. They leave out what the glass itself gained, where undoing the defect shows a gain. If the V held all the change, its formal valence would be the charge plus 4. An atom's spin or share is that in its Voronoi cell.", "charges_tried": ["+1", "0", "−1", "−2"], "site": "5 of 6", "place_angstrom": [5.45, 0.39, 5.89], "bonds_of_the_Te_that_was_there_in_r2scan": "O at 1.92, O at 2.00, O at 2.00, O at 2.21, O at 2.28 Å", "the_host_cells_atoms_by_number_of_bonds_in_r2scan": {"O": {"1": 1, "2": 65, "3": 2}, "Te": {"3": 4, "4": 25, "5": 5}}, "structure_before_relaxing_made_from_the_r2scan_host": {"lattice_angstrom": [[12.574, 0.032, -0.291], [0.032, 11.665, -0.038], [-0.258, -0.028, 11.181]], "positions_angstrom": {"O1": [0.52, 10.68, 10.92], "O2": [9.91, 9.44, 11.04], "O3": [12.0, 6.35, 7.0], "O4": [8.89, 9.52, 8.34], "O5": [4.93, 3.18, 3.25], "O6": [6.46, -0.12, 7.55], "O7": [4.6, 9.56, 8.52], "O8": [0.68, 1.21, 1.85], "O9": [9.01, 0.64, 2.84], "O10": [11.09, 11.69, 1.12], "O11": [9.61, 11.72, 9.86], "O12": [6.36, 7.55, 6.19], "O13": [-0.22, 10.76, 5.29], "O14": [4.66, 12.08, 9.46], "O15": [1.42, 6.63, 9.07], "O16": [10.98, 7.54, 3.97], "O17": [11.36, 1.47, 5.53], "O18": [5.61, 6.87, 1.09], "O19": [7.03, 4.69, 2.58], "O20": [1.68, 0.6, 4.21], "O21": [7.21, 0.38, 4.92], "O22": [8.12, 9.42, 5.86], "O23": [4.59, 0.65, 3.87], "O24": [3.28, 0.11, 6.55], "O25": [2.53, 8.53, 4.22], "O26": [6.28, 4.88, 5.24], "O27": [0.02, 3.37, 7.54], "O28": [4.79, 9.3, 2.68], "O29": [5.61, 9.98, 0.07], "O30": [5.69, 5.47, 7.79], "O31": [7.09, 2.93, 7.93], "O32": [1.32, 0.84, 9.11], "O33": [3.72, 7.37, 7.41], "O34": [8.34, 7.42, 3.87], "O35": [7.58, 5.13, 9.59], "O36": [7.89, 8.66, 1.48], "O37": [6.65, 11.11, 2.4], "O38": [5.49, 1.29, 0.87], "O39": [0.52, 7.61, 2.52], "O40": [2.51, 8.98, 1.06], "O41": [3.1, 2.18, 10.62], "O42": [5.11, 4.01, 11.7], "O43": [0.84, 6.34, 4.96], "O44": [9.68, 4.63, 2.77], "O45": [0.65, 10.22, 2.67], "O46": [10.0, 9.7, 2.61], "O47": [5.34, 10.16, 5.55], "O48": [10.81, 9.16, 6.41], "O49": [1.93, 9.74, 8.71], "O50": [10.05, 4.81, 7.82], "O51": [2.04, 5.76, 11.63], "O52": [7.14, 1.06, 10.08], "O53": [2.51, 4.11, 2.59], "O54": [10.71, 2.78, 1.19], "O55": [10.77, 4.08, 5.16], "O56": [1.33, 8.16, 6.81], "O57": [4.98, 7.26, 4.18], "O58": [8.3, 6.22, 0.66], "O59": [10.3, 7.45, 8.75], "O60": [10.53, 5.27, -0.52], "O61": [3.19, 4.52, 9.29], "O62": [9.31, 2.81, 9.74], "O63": [8.18, 2.91, 4.42], "O64": [10.93, 11.56, 7.61], "O65": [2.87, 2.57, 7.71], "O66": [3.0, 2.61, 5.1], "O67": [12.52, 3.76, 3.04], "O68": [0.62, 3.38, 0.46], "Te69": [6.67, 8.85, 4.73], "Te70": [9.38, 10.82, 1.13], "Te71": [9.65, 7.74, 2.56], "Te72": [0.66, 9.06, 1.11], "Te73": [5.09, 2.16, 10.44], "Te74": [8.06, 4.77, 4.2], "Te75": [10.74, 3.15, 3.32], "Te76": [2.0, 1.42, 6.29], "Te77": [3.09, 9.16, 7.18], "Te78": [2.12, -0.57, 10.08], "Te79": [0.92, 4.69, 1.84], "Te80": [2.96, 6.22, 10.08], "Te81": [5.95, 10.69, 9.18], "Te82": [9.3, 8.22, 6.93], "Te83": [7.28, 1.23, 3.2], "Te84": [7.06, 7.59, 0.18], "Te85": [10.67, 11.23, 5.78], "Te86": [1.27, 6.26, 6.94], "Te87": [11.96, 1.75, 0.25], "Te88": [10.88, 2.98, 6.72], "Te89": [5.0, 6.13, 6.02], "Te90": [8.67, 4.44, 11.09], "Te91": [3.6, 7.85, 2.86], "Te92": [8.45, 1.45, 8.8], "Te93": [0.02, 11.86, 3.44], "Te94": [11.26, 5.83, 8.82], "Te95": [3.37, 2.03, 3.28], "Te96": [0.31, 8.09, 4.4], "Te97": [7.46, 4.74, 7.73], "Te98": [5.14, 4.82, 2.17], "Te99": [10.5, 10.14, 9.27], "Te100": [1.91, 2.93, 9.31], "Te101": [4.96, 10.93, 1.55], "V102": [5.45, 0.39, 5.89]}}, "gap_in_hse06_ev": 3.88, "gap_in_r2scan_ev": 3.06, "levels": [{"charges": "+1/0", "above_valence_edge_in_hse06_ev": 1.57, "below_conduction_edge_in_hse06_ev": 2.31, "above_valence_edge_in_r2scan_ev": 1.56}, {"charges": "0/−1", "above_valence_edge_in_hse06_ev": 2.45, "below_conduction_edge_in_hse06_ev": 1.42, "above_valence_edge_in_r2scan_ev": 2.31}, {"charges": "−1/−2", "above_valence_edge_in_hse06_ev": 2.98, "below_conduction_edge_in_hse06_ev": 0.9, "above_valence_edge_in_r2scan_ev": 2.03, "notes_on_hse06": ["Here a carrier lies mainly on the film's atoms beyond the defect's first neighbours at charge −2, in a trap that the film has anyway or that the defect made."]}], "vertical_levels": [{"from_charge": "+1", "to_charge": "0", "above_valence_edge_in_hse06_ev": 2.71, "below_conduction_edge_in_hse06_ev": 1.17}, {"from_charge": "0", "to_charge": "+1", "above_valence_edge_in_hse06_ev": 0.52, "below_conduction_edge_in_hse06_ev": 3.36}, {"from_charge": "0", "to_charge": "−1", "above_valence_edge_in_hse06_ev": 3.87, "below_conduction_edge_in_hse06_ev": 0.01}, {"from_charge": "−1", "to_charge": "0", "above_valence_edge_in_hse06_ev": 1.18, "below_conduction_edge_in_hse06_ev": 2.7}], "u_by_charge_in_hse06_ev": {"0": 0.89}, "states_in_hse06": [{"charge": "+1", "unpaired_electrons": 0, "lowest_of_the_charges_tried_at_fermi_levels": "below 1.57 eV", "formation_energy_in_r2scan_ev": -6.27, "correction_included_in_hse06_ev": -0.07, "bonds_of_the_added_V": "O at 1.62, O at 1.76, O at 1.84, O at 1.89, O at 1.90 Å", "unpaired_electrons_tried_in_either_method": [0], "starts": {"HSE06": 1, "r²SCAN": 7}, "largest_force_ev_per_angstrom": 0.031, "relaxed_positions_of_atoms_that_moved_over_0.15_angstrom": {"O2": [9.78, 9.51, 11.05], "O6": [5.99, 0.15, 7.3], "O7": [4.44, 9.7, 8.47], "O12": [6.48, 7.46, 6.08], "O21": [6.94, 0.4, 4.99], "O23": [4.61, 0.8, 4.12], "O24": [3.57, 0.3, 6.43], "O25": [2.57, 8.37, 4.16], "O27": [0.22, 3.35, 7.36], "O29": [5.79, 10.06, -0.03], "O31": [7.35, 3.06, 7.85], "O47": [5.22, 10.05, 5.48], "O52": [7.07, 1.04, 9.81], "O57": [5.12, 7.23, 4.04], "Te69": [6.85, 8.63, 4.56], "Te81": [5.85, 10.84, 8.97], "Te88": [11.06, 2.9, 6.68], "Te97": [7.64, 4.88, 7.74], "Te101": [5.03, 10.95, 1.41], "V102": [5.29, 0.0, 5.69]}}, {"charge": "0", "unpaired_electrons": 1, "carriers": "on or beside the defect", "lowest_of_the_charges_tried_at_fermi_levels": "above 1.57 eV and below 2.45 eV", "formation_energy_in_r2scan_ev": -4.71, "bonds_of_the_added_V": "O at 1.68, O at 1.87, O at 1.89, O at 1.94, O at 1.94 Å", "atoms_with_most_spin": [{"atom": "V102", "spin": 0.96}], "unpaired_electrons_tried_in_either_method": [1], "starts": {"HSE06": 1, "r²SCAN": 10}, "largest_force_ev_per_angstrom": 0.028, "relaxed_positions_of_atoms_that_moved_over_0.15_angstrom": {"O6": [6.19, 0.09, 7.32], "O7": [4.55, 9.63, 8.38], "O12": [6.45, 7.41, 6.08], "O21": [7.02, 0.48, 5.01], "O23": [4.63, 0.76, 4.03], "O24": [3.64, 0.31, 6.48], "O27": [0.19, 3.38, 7.43], "O29": [5.79, 9.83, 0.14], "O31": [7.3, 3.05, 7.88], "O47": [5.33, 9.93, 5.44], "O52": [7.09, 1.02, 9.83], "O57": [5.02, 7.15, 4.09], "Te69": [6.78, 8.65, 4.61], "Te76": [2.2, 1.45, 6.33], "Te81": [5.93, 10.83, 8.88], "Te84": [7.01, 7.76, 0.22], "Te88": [11.04, 2.94, 6.7], "Te90": [8.63, 4.6, 11.12], "Te97": [7.59, 4.87, 7.73], "V102": [5.34, -0.06, 5.64]}}, {"charge": "−1", "unpaired_electrons": 2, "carriers": "on or beside the defect", "lowest_of_the_charges_tried_at_fermi_levels": "above 2.45 eV and below 2.98 eV", "formation_energy_in_r2scan_ev": -2.4, "correction_included_in_hse06_ev": 0.16, "bonds_of_the_added_V": "O at 1.88, O at 1.90, O at 1.94, O at 1.98, O at 2.07 Å", "atoms_with_most_spin": [{"atom": "V102", "spin": 1.82}], "other_minima": [{"uncorrected_energy_over_this_in_hse06_ev": 1.07, "unpaired_electrons": 0, "carriers": "some trapped elsewhere in the film"}], "unpaired_electrons_tried_in_either_method": [0, 2], "starts": {"HSE06": 2, "r²SCAN": 16}, "largest_force_ev_per_angstrom": 0.041, "relaxed_positions_of_atoms_that_moved_over_0.15_angstrom": {"O6": [6.18, 0.14, 7.41], "O12": [6.39, 7.36, 6.17], "O23": [4.65, 0.8, 4.06], "O24": [3.47, 0.2, 6.52], "O29": [5.75, 9.86, 0.12], "O31": [7.27, 2.99, 7.86], "O34": [8.44, 7.25, 3.78], "O47": [5.28, 9.82, 5.56], "O52": [7.09, 1.04, 9.91], "Te69": [6.58, 8.71, 4.75], "Te81": [5.92, 10.84, 8.94], "V102": [5.36, 0.03, 5.69]}}, {"charge": "−2", "unpaired_electrons": 1, "carriers": "some trapped elsewhere in the film", "lowest_of_the_charges_tried_at_fermi_levels": "above 2.98 eV", "formation_energy_in_r2scan_ev": -0.38, "correction_included_in_hse06_ev": 0.46, "bonds_of_the_added_V": "O at 1.68, O at 1.87, O at 1.88, O at 1.92, O at 1.96 Å", "shortest_new_or_shortened_unbridged_contacts_between_the_films_cations": ["Te74–Te97 at 3.10 Å"], "atoms_with_most_spin": [{"atom": "V102", "spin": 0.96}], "trapped_pairs": [{"what": "a pair of electrons", "mainly_on": [{"atom": "Te74", "share": 0.36, "from_the_added_atom_angstrom": 5.5, "bonds": "O at 1.90, O at 1.96, Te at 3.10 Å"}, {"atom": "O63", "share": 0.11, "from_the_added_atom_angstrom": 4.0, "bonds": "Te at 1.90, Te at 2.17 Å"}, {"atom": "Te97", "share": 0.11, "from_the_added_atom_angstrom": 6.3, "bonds": "O at 1.86, O at 1.98, O at 2.00, O at 2.29, Te at 3.10 Å"}]}], "other_minima": [{"uncorrected_energy_over_this_in_hse06_ev": 0.01, "unpaired_electrons": 3}, {"uncorrected_energy_over_this_in_hse06_ev": 0.24, "unpaired_electrons": 1}, {"uncorrected_energy_over_this_in_hse06_ev": 0.7, "unpaired_electrons": 3, "carriers": "on or beside the defect"}], "unpaired_electrons_tried_in_either_method": [1, 3], "starts": {"HSE06": 4, "r²SCAN": 15}, "largest_force_ev_per_angstrom": 0.028, "relaxed_positions_of_atoms_that_moved_over_0.15_angstrom": {"O2": [9.67, 9.46, 11.04], "O6": [6.03, 0.25, 7.28], "O7": [4.72, 9.65, 8.4], "O9": [9.02, 0.56, 3.1], "O11": [9.43, 11.77, 9.86], "O12": [6.52, 7.39, 6.03], "O16": [11.05, 7.61, 4.09], "O17": [11.29, 1.56, 5.35], "O18": [5.52, 7.26, 1.03], "O19": [7.13, 4.02, 1.88], "O21": [6.98, 0.31, 5.0], "O23": [4.59, 0.74, 4.01], "O24": [3.51, 0.2, 6.4], "O25": [2.58, 8.33, 4.12], "O26": [6.19, 4.94, 4.77], "O27": [0.2, 3.29, 7.29], "O28": [4.66, 9.48, 2.67], "O29": [5.88, 10.0, 0.11], "O30": [5.8, 5.31, 7.51], "O31": [7.6, 3.31, 7.85], "O32": [1.38, 0.61, 9.03], "O33": [3.9, 7.39, 7.36], "O34": [8.43, 7.41, 4.02], "O35": [7.32, 5.02, 9.9], "O36": [7.9, 8.84, 1.69], "O38": [5.53, 1.43, 0.8], "O41": [2.92, 2.07, 10.63], "O42": [4.5, 4.05, 11.6], "O44": [10.39, 5.16, 2.4], "O47": [5.31, 9.88, 5.47], "O49": [2.09, 9.57, 8.81], "O50": [10.0, 4.91, 8.0], "O51": [1.71, 5.7, 11.65], "O52": [6.98, 1.28, 9.71], "O53": [2.44, 3.97, 2.62], "O54": [10.62, 2.59, 1.33], "O55": [10.74, 4.23, 5.2], "O57": [5.11, 7.34, 4.04], "O58": [8.11, 6.43, 0.91], "O59": [10.44, 7.65, 8.72], "O60": [10.27, 5.78, -0.57], "O61": [2.84, 4.37, 9.29], "O62": [9.38, 2.83, 9.96], "O63": [8.06, 2.69, 4.97], "O67": [12.5, 3.45, 3.1], "O68": [0.4, 3.41, 0.53], "Te69": [6.84, 8.68, 4.58], "Te70": [9.32, 10.8, 1.31], "Te71": [9.78, 7.67, 2.7], "Te73": [4.88, 2.29, 10.42], "Te74": [8.11, 4.6, 4.93], "Te75": [10.6, 3.5, 3.19], "Te78": [2.14, -0.71, 10.13], "Te79": [0.83, 4.59, 1.98], "Te80": [2.83, 6.0, 10.23], "Te81": [5.97, 11.03, 8.88], "Te83": [7.34, 1.3, 3.47], "Te84": [7.03, 7.98, 0.28], "Te88": [11.01, 2.98, 6.6], "Te90": [8.57, 4.78, 11.36], "Te91": [3.76, 7.85, 2.73], "Te92": [8.53, 1.74, 8.76], "Te94": [11.19, 5.96, 8.98], "Te96": [0.49, 8.07, 4.42], "Te97": [7.73, 5.16, 7.95], "Te98": [5.43, 4.64, 2.08], "Te99": [10.33, 10.22, 9.38], "Te100": [1.73, 2.69, 9.26], "Te101": [5.09, 11.02, 1.46], "V102": [5.26, -0.1, 5.6]}}]}